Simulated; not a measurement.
{"formula": "Nb5Al2Sb", "space_group": "I4/mcm", "property": "relaxed structure and formation energy", "method": {"name": "r²SCAN", "program": "dft", "known_error": "On alloys and other crystals with few anions or none in our tests, it missed measured formation enthalpies by 0.05 eV per atom and volumes by 1.5% on average. Its competing phases and elements may have used any of our builds. Put on one zero, their energies agreed within 0.13 meV per atom in nine of ten, but about one magnetic run in fifty ended in another state."}, "notes": ["A learned potential took the relaxation's first steps, and DFT finished it. No distortion of lower symmetry was looked for, except any that an order of spins or orbitals brings, so the crystal may be unstable against one.", "The values with spin–orbit coupling rest on a further run, with no atom moved. All the others leave it out.", "The hull is built from a list of measured and predicted phases of these elements, in the same method. Most of those were relaxed by a learned potential and then loosely by DFT, which in a few left the potential's cell as it was.", "In our tests the cohesive energies of 22 transition metals missed by 0.4 eV per atom on average, and a compound carries its elements' errors in proportion.", "The states at the Fermi level are averaged over about 0.1 eV.", "A label such as Nb1 counts that element's sites, in the structure's order.", "The formation energy is relative to bcc Nb, fcc Al and rhombohedral Sb.", "Our list of phases has no other structure of this formula, so none was compared."], "values": {"formation_energy_eV_per_atom": -0.357, "energy_above_hull_meV_per_atom": 26, "cohesive_energy_eV_per_atom": 5.59, "band_gap_eV": 0.0, "states_at_fermi_level_per_eV_per_atom": 0.29, "unenhanced_sommerfeld_coefficient_mJ_per_K2_per_mol_of_atoms": 0.68, "density_g_per_cm3": 7.43, "volume_Å3_per_atom": 17.89, "magnetic_order": "none", "formation_energy_with_spin_orbit_eV_per_atom": -0.358, "band_gap_with_spin_orbit_eV": 0.0, "states_at_fermi_level_with_spin_orbit_per_eV_per_atom": 0.28, "dimensions_of_bonding": 3, "is_polar": false, "nearest_neighbours_Å": {"Al–Al": 2.54, "Nb–Al": 2.67, "Nb–Sb": 2.84}, "neighbours": {"Nb1": "4 Al at 2.67 Å, 2 Sb at 3.06 Å and 8 Nb at 3.14 Å", "Nb2": "3 Al (1 at 2.69 and 2 at 2.73 Å), 2 Sb at 2.84 Å and 6 Nb at 2.99 to 3.34 Å", "Al": "1 Al at 2.54 Å and 8 Nb (2 at 2.67, 2 at 2.69 and 4 at 2.73 Å)", "Sb": "10 Nb (8 at 2.84 and 2 at 3.06 Å)"}, "lowest_mixture_of_other_formulas": [{"formula": "Nb3Sb", "space_group": "Pm-3n", "share_of_atoms": 0.5, "formation_energy_eV_per_atom": -0.364, "structure_is_from": "the Materials Project"}, {"formula": "Nb2Al", "space_group": "P4_2/mnm", "share_of_atoms": 0.3, "formation_energy_eV_per_atom": -0.349, "structure_is_from": "the Materials Project"}, {"formula": "NbAl3", "space_group": "I4/mmm", "share_of_atoms": 0.2, "formation_energy_eV_per_atom": -0.481, "structure_is_from": "the Materials Project"}], "energy_above_that_mixture_meV_per_atom": 26}, "structure": {"cell": {"a": 6.837, "c": 12.245}, "sites": [["Nb", "4c", 0, 0, 0], ["Nb", "16l", 0.1633, 0.6633, 0.1487], ["Al", "8h", 0.3685, 0.8685, 0], ["Sb", "4a", 0, 0, 0.25]], "relaxed_in": "r²SCAN", "before_relaxation": {"source": "a guess, made by putting other elements into another crystal's structure, and relaxing or resizing it with learned potentials", "space_group": "I4/mcm", "cell": {"a": 6.846, "c": 12.145}, "sites": [["Nb", "4c", 0, 0, 0], ["Nb", "16l", 0.1638, 0.6638, 0.1485], ["Al", "8h", 0.3687, 0.8687, 0], ["Sb", "4a", 0, 0, 0.25]]}}, "notes_on_the_results": {"notes": ["The relaxed crystal is itself among the listed phases, one built by analogy with a form of Nb₅Ga₂Sb.", "No lower state came from starting with parallel spins.", "It has no gap, as the valence and conduction bands overlap, by at least 0.64 eV.", "With spin–orbit coupling it has no gap, as the valence and conduction bands overlap by at least 0.64 eV. Without it there is none, as they overlap by at least 0.64 eV. The two overlaps come from different k-points, so a change in them needn't all be the coupling's."]}, "run_times": {"relaxation_and_ground_state": ["The learned potential PET-MAD, first guess at the structure, which DFT may not use (16 atoms): 13 s on 4 vCPUs (AMD EPYC).", "r²SCAN single point, 5 runs (16 atoms): from 12 s (5×5×5 k-mesh, light settings) to 28 s (300 k-points) on 4 vCPUs (AMD EPYC), summing to 92 s.", "r²SCAN relaxation (16 atoms, 147 k-points, 5 steps): 11 s on 16 vCPUs (AMD EPYC).", "r²SCAN single point with band energies, 2 runs (16 atoms, 200 k-points): 13 s (bands at 90 k-points) and 20 s (bands at 308 k-points) on 16 vCPUs (AMD EPYC).", "r²SCAN single point with band energies (16 atoms, 200 k-points, bands at 20 k-points): 24 s on 4 vCPUs (AMD EPYC).", "r²SCAN single point with density of states (16 atoms, 75 k-points, 600-point k-mesh for the density of states): 11 s on 16 vCPUs (AMD EPYC).", "r²SCAN+SOC single point with density of states (16 atoms, 75 k-points, 600-point k-mesh for the density of states): 25 s on 16 vCPUs (AMD EPYC).", "r²SCAN+SOC single point with band energies (16 atoms, 75 k-points, bands at 11 k-points): 13 s on 16 vCPUs (AMD EPYC).", "Together these used 33 vCPU-minutes."]}}